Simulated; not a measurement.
{"material": "amorphous Al₀.₆Be₀.₄O₁.₃ on GaN", "family": "amorphous insulators on GaN and silicon carbide", "design": {"channel": "GaN", "host": "Al", "guest": "Be", "share": 0.4, "nitrogen": 0}, "what": "one periodic stack of amorphous Al₀.₆Be₀.₄O₁.₃ and GaN(0001), with two interfaces", "formula": "Al36Be24Ga120H18N120O87", "method": "Quenched from the melt with the learned potential PET-MAD, and partly relaxed in r²SCAN with the channel's inner planes held. The barriers use this stack's line-up, HSE06 edges for the channel, and dielectric-dependent PBE0 edges for the vibrating glass. The channel is two mirrored halves, whose backs are capped with hydrogen and face each other across a gap.", "check_against_measurements": {"summary": "Barriers for holes were compared with 18 photoemission values from three groups, mostly of simple oxides on GaN. A change of insulator within one group's values was 0.63 eV off, against 1.03 eV for predicting no change, but among the metal oxides alone it was hardly better than predicting no change. Barriers for electrons failed the same check (1.6 eV off, no better than no change), and oxynitrides, the interface's own dipole and the other properties are unchecked.", "properties": {"barrier for holes": {"bar": "missed, with an error in a change of 0.63 eV, where 0.5 was allowed and predicting no change gives 1.03", "least_change_taken_as_resolved": "0.65 eV"}}, "failed": {"barrier for electrons": "an error in a change of 1.63 eV, against a bar of 0.50 and 1.60 for predicting no change"}}, "known_limit": "Against 12 measured cases on GaN and SiC, ten of this method's conduction edges were within about 0.8 eV, as often high as low. MgO's was about 3 eV too low, and that of an oxide of Al and Ti 1.5 eV too high. So a change in the barrier for electrons between insulators was no better than predicting none.", "caveats": ["By our own rule, a cell is partly crystallised if its cations' strongest Bragg peak is over half a perfect crystal's. Glassy ones have 0.15 to 0.4 of it, and some lie between.", "The hybrid's gaps of these glasses can miss those of real films by about 2 eV either way. Silica's is 9.9 eV against a measured 8.9 (Afanas'ev and Stesmans, 2000), and MgO's barriers on GaN are 2.3 eV for holes and 0.1 for electrons, against a measured 1.2 and 2.8 (Supardan and colleagues, 2019)."], "against_photoemission": "This very pair wasn't compared. In the check's Al₂O₃ on GaN, the insulator's conduction edge over the channel's valence edge is 0.13 eV above the median of 3 series of measurements (whose values span 0.8 eV), and the barrier for holes is within 0.1 eV of the median of 2 series of measurements (whose values span 0.8 eV). In the check's Al₀.₆₄Ti₀.₃₆O₁.₆₈ on GaN, the insulator's conduction edge over the channel's valence edge is 1.55 eV above one group's measured value, and the barrier for holes is 0.66 eV above one group's measured value. This design may miss by another amount.", "quench_ps": 13.8, "partly_crystallised": false, "strongest_bragg_peak_of_the_cations": 0.18, "barriers_ev": {"electrons": 3.744, "holes": 0.754}, "r2scan_gap_at_one_k_point_ev": 0.762, "largest_force_left_ev_angstrom": 0.054, "structure_from_learned_potential": {"lattice_angstrom": [[9.567, 5.524, 0.0], [-9.567, 5.524, 0.0], [0.0, 0.0, 45.365]], "sites_fractional": [["Ga", 0.0022, 0.5011, 0.6151], ["Ga", 0.1636, 0.832, 0.6194], ["Ga", 0.0025, 0.0023, 0.6168], ["Ga", 0.1651, 0.33, 0.6167], ["Ga", 0.3377, 0.6652, 0.6198], ["Ga", 0.3331, 0.1724, 0.617], ["Ga", 0.5035, 0.5002, 0.6186], ["Ga", 0.6794, 0.8364, 0.6216], ["Ga", 0.4973, 0.9985, 0.62], ["Ga", 0.6638, 0.3304, 0.6178], ["Ga", 0.8343, 0.6626, 0.6158], ["Ga", 0.831, 0.1704, 0.618], ["N", 0.1739, 0.6713, 0.6043], ["N", 0.3306, 0.0005, 0.6061], ["N", 0.1663, 0.1668, 0.6025], ["N", 0.3357, 0.4985, 0.6049], ["N", 0.5064, 0.8332, 0.6077], ["N", 0.5016, 0.3355, 0.6033], ["N", 0.6681, 0.668, 0.6045], ["N", 0.835, 0.004, 0.6052], ["N", 0.6613, 0.1633, 0.6037], ["N", 0.8319, 0.4945, 0.6033], ["N", 0.999, 0.8328, 0.6037], ["N", 0.9997, 0.3328, 0.6034], ["Ga", 0.1686, 0.6682, 0.5612], ["Ga", 0.3331, 0.9999, 0.5619], ["Ga", 0.1667, 0.1668, 0.5602], ["Ga", 0.334, 0.5, 0.5614], ["Ga", 0.5014, 0.8335, 0.5625], ["Ga", 0.5005, 0.334, 0.5607], ["Ga", 0.6663, 0.6671, 0.5613], ["Ga", 0.8329, 0.0002, 0.5615], ["Ga", 0.6657, 0.1662, 0.5611], ["Ga", 0.8325, 0.4986, 0.5604], ["Ga", 0.0004, 0.8335, 0.5608], ["Ga", 0.9996, 0.3326, 0.5605], ["N", 0.0, 0.5, 0.5471], ["N", 0.1667, 0.8333, 0.5471], ["N", 0.0, 0.0, 0.5471], ["N", 0.1667, 0.3333, 0.5471], ["N", 0.3333, 0.6667, 0.5471], ["N", 0.3333, 0.1667, 0.5471], ["N", 0.5, 0.5, 0.5471], ["N", 0.6667, 0.8333, 0.5471], ["N", 0.5, 0.0, 0.5471], ["N", 0.6667, 0.3333, 0.5471], ["N", 0.8333, 0.6667, 0.5471], ["N", 0.8333, 0.1667, 0.5471], ["Ga", 0.0, 0.5, 0.504], ["Ga", 0.1667, 0.8333, 0.504], ["Ga", 0.0, 0.0, 0.504], ["Ga", 0.1667, 0.3333, 0.504], ["Ga", 0.3333, 0.6667, 0.504], ["Ga", 0.3333, 0.1667, 0.504], ["Ga", 0.5, 0.5, 0.504], ["Ga", 0.6667, 0.8333, 0.504], ["Ga", 0.5, 0.0, 0.504], ["Ga", 0.6667, 0.3333, 0.504], ["Ga", 0.8333, 0.6667, 0.504], ["Ga", 0.8333, 0.1667, 0.504], ["N", 0.1667, 0.6667, 0.4899], ["N", 0.3333, 1.0, 0.4899], ["N", 0.1667, 0.1667, 0.4899], ["N", 0.3333, 0.5, 0.4899], ["N", 0.5, 0.8333, 0.4899], ["N", 0.5, 0.3333, 0.4899], ["N", 0.6667, 0.6667, 0.4899], ["N", 0.8333, 1.0, 0.4899], ["N", 0.6667, 0.1667, 0.4899], ["N", 0.8333, 0.5, 0.4899], ["N", 0.0, 0.8333, 0.4899], ["N", 1.0, 0.3333, 0.4899], ["Ga", 0.1667, 0.6667, 0.4467], ["Ga", 0.3333, 1.0, 0.4467], ["Ga", 0.1667, 0.1667, 0.4467], ["Ga", 0.3333, 0.5, 0.4467], ["Ga", 0.5, 0.8333, 0.4467], ["Ga", 0.5, 0.3333, 0.4467], ["Ga", 0.6667, 0.6667, 0.4467], ["Ga", 0.8333, 1.0, 0.4467], ["Ga", 0.6667, 0.1667, 0.4467], ["Ga", 0.8333, 0.5, 0.4467], ["Ga", 0.0, 0.8333, 0.4467], ["Ga", 1.0, 0.3333, 0.4467], ["N", 0.0, 0.5, 0.4326], ["N", 0.1667, 0.8333, 0.4326], ["N", 0.0, 0.0, 0.4326], ["N", 0.1667, 0.3333, 0.4326], ["N", 0.3333, 0.6667, 0.4326], ["N", 0.3333, 0.1667, 0.4326], ["N", 0.5, 0.5, 0.4326], ["N", 0.6667, 0.8333, 0.4326], ["N", 0.5, 0.0, 0.4326], ["N", 0.6667, 0.3333, 0.4326], ["N", 0.8333, 0.6667, 0.4326], ["N", 0.8333, 0.1667, 0.4326], ["Ga", 0.0, 0.5, 0.3895], ["Ga", 0.1667, 0.8333, 0.3895], ["Ga", 0.0, 0.0, 0.3895], ["Ga", 0.1667, 0.3333, 0.3895], ["Ga", 0.3333, 0.6667, 0.3895], ["Ga", 0.3333, 0.1667, 0.3895], ["Ga", 0.5, 0.5, 0.3895], ["Ga", 0.6667, 0.8333, 0.3895], ["Ga", 0.5, 0.0, 0.3895], ["Ga", 0.6667, 0.3333, 0.3895], ["Ga", 0.8333, 0.6667, 0.3895], ["Ga", 0.8333, 0.1667, 0.3895], ["N", 0.1667, 0.6667, 0.3754], ["N", 0.3333, 1.0, 0.3754], ["N", 0.1667, 0.1667, 0.3754], ["N", 0.3333, 0.5, 0.3754], ["N", 0.5, 0.8333, 0.3754], ["N", 0.5, 0.3333, 0.3754], ["N", 0.6667, 0.6667, 0.3754], ["N", 0.8333, 1.0, 0.3754], ["N", 0.6667, 0.1667, 0.3754], ["N", 0.8333, 0.5, 0.3754], ["N", 0.0, 0.8333, 0.3754], ["N", 1.0, 0.3333, 0.3754], ["H", 0.3333, 1.0, 0.3529], ["H", 0.1667, 0.1667, 0.3529], ["H", 0.3333, 0.5, 0.3529], ["H", 0.5, 0.8333, 0.3529], ["H", 0.6667, 0.6667, 0.3529], ["H", 0.6667, 0.1667, 0.3529], ["H", 0.8333, 0.5, 0.3529], ["H", 0.0, 0.8333, 0.3529], ["H", 1.0, 0.3333, 0.3529], ["Ga", 0.9986, 0.5033, 0.0006], ["Ga", 0.1666, 0.8354, 0.9991], ["Ga", 0.0022, 0.001, 0.9988], ["Ga", 0.1618, 0.3364, 0.9966], ["Ga", 0.3362, 0.6741, 0.0028], ["Ga", 0.3292, 0.1655, 0.996], ["Ga", 0.5006, 0.4973, 0.0062], ["Ga", 0.6627, 0.8285, 0.0008], ["Ga", 0.5047, 0.0021, 0.0014], ["Ga", 0.6737, 0.3308, 0.9985], ["Ga", 0.8399, 0.6736, 0.0018], ["Ga", 0.8363, 0.1635, 0.0001], ["N", 0.1656, 0.6678, 0.0144], ["N", 0.3352, 0.0021, 0.0127], ["N", 0.166, 0.1734, 0.0125], ["N", 0.3324, 0.4993, 0.0125], ["N", 0.5025, 0.8351, 0.0161], ["N", 0.5022, 0.3293, 0.0116], ["N", 0.6656, 0.664, 0.0152], ["N", 0.8322, 0.9944, 0.0134], ["N", 0.6718, 0.1676, 0.015], ["N", 0.8314, 0.5019, 0.0141], ["N", 0.0061, 0.8402, 0.0155], ["N", 0.9991, 0.3356, 0.0136], ["Ga", 0.1657, 0.6673, 0.0574], ["Ga", 0.3331, 0.0001, 0.0564], ["Ga", 0.1666, 0.1677, 0.056], ["Ga", 0.3312, 0.499, 0.0576], ["Ga", 0.5009, 0.8342, 0.0583], ["Ga", 0.5002, 0.3302, 0.057], ["Ga", 0.6678, 0.6677, 0.0584], ["Ga", 0.8339, 0.9994, 0.0569], ["Ga", 0.6677, 0.1667, 0.0575], ["Ga", 0.8328, 0.4998, 0.0572], ["Ga", 0.0018, 0.8353, 0.0577], ["Ga", 0.0, 0.3335, 0.0569], ["N", 0.0, 0.5, 0.0714], ["N", 0.1667, 0.8333, 0.0714], ["N", 0.0, 0.0, 0.0714], ["N", 0.1667, 0.3333, 0.0714], ["N", 0.3333, 0.6667, 0.0714], ["N", 0.3333, 0.1667, 0.0714], ["N", 0.5, 0.5, 0.0714], ["N", 0.6667, 0.8333, 0.0714], ["N", 0.5, 0.0, 0.0714], ["N", 0.6667, 0.3333, 0.0714], ["N", 0.8333, 0.6667, 0.0714], ["N", 0.8333, 0.1667, 0.0714], ["Ga", 0.0, 0.5, 0.1145], ["Ga", 0.1667, 0.8333, 0.1145], ["Ga", 0.0, 0.0, 0.1145], ["Ga", 0.1667, 0.3333, 0.1145], ["Ga", 0.3333, 0.6667, 0.1145], ["Ga", 0.3333, 0.1667, 0.1145], ["Ga", 0.5, 0.5, 0.1145], ["Ga", 0.6667, 0.8333, 0.1145], ["Ga", 0.5, 0.0, 0.1145], ["Ga", 0.6667, 0.3333, 0.1145], ["Ga", 0.8333, 0.6667, 0.1145], ["Ga", 0.8333, 0.1667, 0.1145], ["N", 0.1667, 0.6667, 0.1286], ["N", 0.3333, 1.0, 0.1286], ["N", 0.1667, 0.1667, 0.1286], ["N", 0.3333, 0.5, 0.1286], ["N", 0.5, 0.8333, 0.1286], ["N", 0.5, 0.3333, 0.1286], ["N", 0.6667, 0.6667, 0.1286], ["N", 0.8333, 1.0, 0.1286], ["N", 0.6667, 0.1667, 0.1286], ["N", 0.8333, 0.5, 0.1286], ["N", 0.0, 0.8333, 0.1286], ["N", 1.0, 0.3333, 0.1286], ["Ga", 0.1667, 0.6667, 0.1718], ["Ga", 0.3333, 1.0, 0.1718], ["Ga", 0.1667, 0.1667, 0.1718], ["Ga", 0.3333, 0.5, 0.1718], ["Ga", 0.5, 0.8333, 0.1718], ["Ga", 0.5, 0.3333, 0.1718], ["Ga", 0.6667, 0.6667, 0.1718], ["Ga", 0.8333, 1.0, 0.1718], ["Ga", 0.6667, 0.1667, 0.1718], ["Ga", 0.8333, 0.5, 0.1718], ["Ga", 0.0, 0.8333, 0.1718], ["Ga", 1.0, 0.3333, 0.1718], ["N", 0.0, 0.5, 0.1859], ["N", 0.1667, 0.8333, 0.1859], ["N", 0.0, 0.0, 0.1859], ["N", 0.1667, 0.3333, 0.1859], ["N", 0.3333, 0.6667, 0.1859], ["N", 0.3333, 0.1667, 0.1859], ["N", 0.5, 0.5, 0.1859], ["N", 0.6667, 0.8333, 0.1859], ["N", 0.5, 0.0, 0.1859], ["N", 0.6667, 0.3333, 0.1859], ["N", 0.8333, 0.6667, 0.1859], ["N", 0.8333, 0.1667, 0.1859], ["Ga", 0.0, 0.5, 0.229], ["Ga", 0.1667, 0.8333, 0.229], ["Ga", 0.0, 0.0, 0.229], ["Ga", 0.1667, 0.3333, 0.229], ["Ga", 0.3333, 0.6667, 0.229], ["Ga", 0.3333, 0.1667, 0.229], ["Ga", 0.5, 0.5, 0.229], ["Ga", 0.6667, 0.8333, 0.229], ["Ga", 0.5, 0.0, 0.229], ["Ga", 0.6667, 0.3333, 0.229], ["Ga", 0.8333, 0.6667, 0.229], ["Ga", 0.8333, 0.1667, 0.229], ["N", 0.1667, 0.6667, 0.2431], ["N", 0.3333, 1.0, 0.2431], ["N", 0.1667, 0.1667, 0.2431], ["N", 0.3333, 0.5, 0.2431], ["N", 0.5, 0.8333, 0.2431], ["N", 0.5, 0.3333, 0.2431], ["N", 0.6667, 0.6667, 0.2431], ["N", 0.8333, 1.0, 0.2431], ["N", 0.6667, 0.1667, 0.2431], ["N", 0.8333, 0.5, 0.2431], ["N", 0.0, 0.8333, 0.2431], ["N", 1.0, 0.3333, 0.2431], ["H", 0.3333, 1.0, 0.2656], ["H", 0.1667, 0.1667, 0.2656], ["H", 0.3333, 0.5, 0.2656], ["H", 0.5, 0.8333, 0.2656], ["H", 0.6667, 0.6667, 0.2656], ["H", 0.6667, 0.1667, 0.2656], ["H", 0.8333, 0.5, 0.2656], ["H", 0.0, 0.8333, 0.2656], ["H", 1.0, 0.3333, 0.2656], ["Be", 0.0207, 0.1234, 0.7254], ["Al", 0.5089, 0.8382, 0.9434], ["O", 0.9486, 0.1801, 0.7695], ["Al", 0.6076, 0.8212, 0.7927], ["O", 0.1075, 0.8225, 0.7446], ["O", 0.391, 0.9612, 0.786], ["O", 0.3071, 0.1612, 0.957], ["O", 0.3211, 0.7246, 0.7481], ["Be", 0.5125, 0.2822, 0.809], ["O", 0.2185, 0.9848, 0.8277], ["Be", 0.1744, 0.0759, 0.9406], ["Al", 0.1012, 0.2435, 0.8773], ["Be", 0.4776, 0.1737, 0.8963], ["O", 0.1891, 0.6216, 0.9158], ["O", 0.6204, 0.2957, 0.6583], ["O", 0.8771, 0.3142, 0.9191], ["O", 0.9578, 0.546, 0.8302], ["O", 0.4297, 0.257, 0.7096], ["O", 0.1229, 0.9788, 0.9129], ["O", 0.5935, 0.7754, 0.8323], ["Al", 0.8734, 0.0223, 0.9303], ["Al", 0.9664, 0.0303, 0.7793], ["Be", 0.3312, 0.0893, 0.7116], ["Al", 0.2775, 0.8548, 0.7572], ["O", 0.2787, 0.8037, 0.8415], ["O", 0.9696, 0.6908, 0.9158], ["O", 0.649, 0.5427, 0.9286], ["O", 0.5485, 0.1552, 0.8211], ["Al", 0.1722, 0.1843, 0.6776], ["Al", 0.4929, 0.969, 0.6989], ["O", 0.3487, 0.6413, 0.8682], ["Be", 0.0097, 0.4806, 0.7256], ["Al", 0.5909, 0.0012, 0.8889], ["O", 0.6888, 0.6216, 0.7118], ["Be", 0.6426, 0.683, 0.8452], ["O", 0.5815, 0.7483, 0.7552], ["Al", 0.6819, 0.1064, 0.8324], ["Be", 0.4605, 0.7456, 0.7367], ["Be", 0.94, 0.6742, 0.8828], ["Be", 0.8542, 0.3993, 0.9437], ["O", 0.3746, 0.2583, 0.8266], ["O", 0.8639, 0.1532, 0.9592], ["Be", 0.8584, 0.7883, 0.8079], ["Be", 0.6793, 0.5136, 0.7801], ["O", 0.7478, 0.1411, 0.8697], ["O", 0.7659, 0.6823, 0.8307], ["O", 0.4851, 0.2272, 0.7737], ["Al", 0.7069, 0.6602, 0.6746], ["Be", 0.6443, 0.1684, 0.668], ["Al", 0.2268, 0.6001, 0.7799], ["Be", 0.7422, 0.2666, 0.7302], ["Be", 0.0848, 0.9196, 0.6768], ["Al", 0.416, 0.7564, 0.8375], ["O", 0.2854, 0.3584, 0.879], ["O", 0.1404, 0.3811, 0.9561], ["O", 0.9479, 0.8421, 0.697], ["O", 0.9033, 0.0655, 0.7003], ["Al", 0.2477, 0.4348, 0.7254], ["O", 0.3225, 0.6231, 0.6605], ["O", 0.7086, 0.1931, 0.7605], ["Al", 0.2631, 0.546, 0.94], ["Al", 0.151, 0.4825, 0.6704], ["O", 0.3979, 0.7013, 0.8003], ["O", 0.1699, 0.727, 0.791], ["O", 0.13, 0.8162, 0.9591], ["O", 0.12, 0.1528, 0.7997], ["O", 0.0443, 0.7951, 0.8631], ["O", 0.346, 0.7004, 0.9627], ["O", 0.0407, 0.5331, 0.7581], ["O", 0.8319, 0.629, 0.6562], ["O", 0.6559, 0.0089, 0.797], ["Al", 0.6871, 0.1432, 0.9397], ["O", 0.7972, 0.1871, 0.657], ["Al", 0.5536, 0.1108, 0.781], ["O", 0.5149, 0.3223, 0.8863], ["O", 0.5478, 0.5076, 0.6599], ["O", 0.8159, 0.8869, 0.7932], ["O", 0.7034, 0.0004, 0.9198], ["O", 0.0055, 0.1785, 0.9115], ["Al", 0.5252, 0.3294, 0.7428], ["O", 0.1403, 0.3232, 0.6578], ["O", 0.3791, 0.988, 0.7235], ["O", 0.331, 0.2355, 0.6556], ["Al", 0.4049, 0.5368, 0.8849], ["O", 0.9865, 0.7782, 0.8011], ["O", 0.0095, 0.3301, 0.8651], ["O", 0.6855, 0.3715, 0.7259], ["O", 0.6237, 0.7834, 0.9604], ["O", 0.8953, 0.3197, 0.717], ["O", 0.9448, 0.5812, 0.7086], ["Be", 0.9899, 0.276, 0.9371], ["O", 0.4914, 0.8135, 0.7033], ["Al", 0.0101, 0.6749, 0.7708], ["O", 0.4199, 0.5651, 0.7142], ["O", 0.4484, 0.843, 0.9073], ["Be", 0.2176, 0.1271, 0.8212], ["Al", 0.114, 0.7764, 0.8261], ["Be", 0.0435, 0.9005, 0.7273], ["Al", 0.1573, 0.9745, 0.8736], ["Al", 0.9821, 0.3993, 0.8303], ["O", 0.0263, 0.5227, 0.6558], ["O", 0.5701, 0.5808, 0.8713], ["O", 0.8238, 0.5965, 0.7639], ["O", 0.3443, 0.0848, 0.8774], ["O", 0.5026, 0.0178, 0.6605], ["O", 0.7394, 0.8259, 0.6609], ["O", 0.5532, 0.9981, 0.9628], ["O", 0.7158, 0.3023, 0.96], ["Be", 0.3188, 0.7129, 0.8943], ["Al", 0.3815, 0.9825, 0.8279], ["O", 0.6576, 0.1275, 0.7029], ["O", 0.5234, 0.9541, 0.8508], ["O", 0.0172, 0.0126, 0.9574], ["Be", 0.8089, 0.1743, 0.7822], ["O", 0.0225, 0.0099, 0.7447], ["Be", 0.4129, 0.6669, 0.6902], ["Al", 0.9869, 0.8416, 0.9362], ["Be", 0.8894, 0.936, 0.6812], ["O", 0.1204, 0.8125, 0.6597], ["O", 0.4073, 0.5681, 0.9221], ["O", 0.8362, 0.8519, 0.9191], ["O", 0.6582, 0.4319, 0.8095], ["O", 0.2373, 0.436, 0.763], ["Al", 0.711, 0.708, 0.9406], ["Al", 0.792, 0.5532, 0.7265], ["Al", 0.7953, 0.5393, 0.8343], ["O", 0.1281, 0.4417, 0.8089], ["O", 0.849, 0.7323, 0.9644], ["Al", 0.8369, 0.1761, 0.6944], ["O", 0.1622, 0.2563, 0.713], ["Al", 0.3563, 0.2511, 0.8649], ["O", 0.0335, 0.0237, 0.6573], ["Al", 0.9856, 0.6466, 0.6734], ["Al", 0.1162, 0.3059, 0.7866], ["Be", 0.875, 0.2604, 0.8857], ["O", 0.9825, 0.5185, 0.9598], ["Al", 0.4954, 0.3336, 0.6741], ["O", 0.1495, 0.4994, 0.7076], ["Al", 0.6414, 0.4945, 0.8927], ["Be", 0.57, 0.6139, 0.7375], ["O", 0.5712, 0.1292, 0.9103], ["O", 0.1372, 0.1198, 0.8599], ["Al", 0.0856, 0.6673, 0.9372], ["O", 0.798, 0.5385, 0.874], ["O", 0.5584, 0.4895, 0.7579], ["O", 0.1927, 0.0423, 0.6967], ["O", 0.8374, 0.2477, 0.8149]]}, "structure_after_r2scan": {"lattice_angstrom": [[9.567, 5.524, 0.0], [-9.567, 5.524, 0.0], [0.0, 0.0, 45.365]], "sites_fractional": [["Ga", 0.0019, 0.501, 0.6158], ["Ga", 0.1634, 0.832, 0.6199], ["Ga", 0.0026, 0.0023, 0.6174], ["Ga", 0.1655, 0.3303, 0.6173], ["Ga", 0.3374, 0.6651, 0.6204], ["Ga", 0.3335, 0.1733, 0.6175], ["Ga", 0.5034, 0.5, 0.6191], ["Ga", 0.6795, 0.8361, 0.6219], ["Ga", 0.4973, 0.9985, 0.6205], ["Ga", 0.6636, 0.3302, 0.6184], ["Ga", 0.8339, 0.6626, 0.6164], ["Ga", 0.8308, 0.1704, 0.6186], ["N", 0.1737, 0.6713, 0.6045], ["N", 0.3305, 0.0008, 0.6062], ["N", 0.1663, 0.1671, 0.6027], ["N", 0.3358, 0.4988, 0.605], ["N", 0.5062, 0.8331, 0.6078], ["N", 0.5021, 0.3358, 0.6034], ["N", 0.6681, 0.6677, 0.6046], ["N", 0.8352, 0.0041, 0.6053], ["N", 0.6614, 0.1634, 0.6038], ["N", 0.832, 0.4946, 0.6035], ["N", 0.9987, 0.8328, 0.6039], ["N", 0.9997, 0.3332, 0.6036], ["Ga", 0.1687, 0.6683, 0.5615], ["Ga", 0.333, 0.0, 0.5622], ["Ga", 0.1667, 0.1669, 0.5605], ["Ga", 0.3341, 0.5001, 0.5617], ["Ga", 0.5014, 0.8334, 0.5629], ["Ga", 0.5006, 0.3341, 0.561], ["Ga", 0.6664, 0.6671, 0.5615], ["Ga", 0.833, 0.0004, 0.5619], ["Ga", 0.6657, 0.1662, 0.5614], ["Ga", 0.8325, 0.4985, 0.5607], ["Ga", 0.0003, 0.8335, 0.5611], ["Ga", 0.9996, 0.3327, 0.5609], ["N", 0.0, 0.5, 0.5471], ["N", 0.1667, 0.8333, 0.5471], ["N", 0.0, 0.0, 0.5471], ["N", 0.1667, 0.3333, 0.5471], ["N", 0.3333, 0.6667, 0.5471], ["N", 0.3333, 0.1667, 0.5471], ["N", 0.5, 0.5, 0.5471], ["N", 0.6667, 0.8333, 0.5471], ["N", 0.5, 0.0, 0.5471], ["N", 0.6667, 0.3333, 0.5471], ["N", 0.8333, 0.6667, 0.5471], ["N", 0.8333, 0.1667, 0.5471], ["Ga", 0.0, 0.5, 0.504], ["Ga", 0.1667, 0.8333, 0.504], ["Ga", 0.0, 0.0, 0.504], ["Ga", 0.1667, 0.3333, 0.504], ["Ga", 0.3333, 0.6667, 0.504], ["Ga", 0.3333, 0.1667, 0.504], ["Ga", 0.5, 0.5, 0.504], ["Ga", 0.6667, 0.8333, 0.504], ["Ga", 0.5, 0.0, 0.504], ["Ga", 0.6667, 0.3333, 0.504], ["Ga", 0.8333, 0.6667, 0.504], ["Ga", 0.8333, 0.1667, 0.504], ["N", 0.1667, 0.6667, 0.4899], ["N", 0.3333, 1.0, 0.4899], ["N", 0.1667, 0.1667, 0.4899], ["N", 0.3333, 0.5, 0.4899], ["N", 0.5, 0.8333, 0.4899], ["N", 0.5, 0.3333, 0.4899], ["N", 0.6667, 0.6667, 0.4899], ["N", 0.8333, 1.0, 0.4899], ["N", 0.6667, 0.1667, 0.4899], ["N", 0.8333, 0.5, 0.4899], ["N", 0.0, 0.8333, 0.4899], ["N", 1.0, 0.3333, 0.4899], ["Ga", 0.1667, 0.6667, 0.4467], ["Ga", 0.3333, 1.0, 0.4467], ["Ga", 0.1667, 0.1667, 0.4467], ["Ga", 0.3333, 0.5, 0.4467], ["Ga", 0.5, 0.8333, 0.4467], ["Ga", 0.5, 0.3333, 0.4467], ["Ga", 0.6667, 0.6667, 0.4467], ["Ga", 0.8333, 1.0, 0.4467], ["Ga", 0.6667, 0.1667, 0.4467], ["Ga", 0.8333, 0.5, 0.4467], ["Ga", 0.0, 0.8333, 0.4467], ["Ga", 1.0, 0.3333, 0.4467], ["N", 0.0, 0.5, 0.4326], ["N", 0.1667, 0.8333, 0.4326], ["N", 0.0, 0.0, 0.4326], ["N", 0.1667, 0.3333, 0.4326], ["N", 0.3333, 0.6667, 0.4326], ["N", 0.3333, 0.1667, 0.4326], ["N", 0.5, 0.5, 0.4326], ["N", 0.6667, 0.8333, 0.4326], ["N", 0.5, 0.0, 0.4326], ["N", 0.6667, 0.3333, 0.4326], ["N", 0.8333, 0.6667, 0.4326], ["N", 0.8333, 0.1667, 0.4326], ["Ga", 0.0, 0.5, 0.3895], ["Ga", 0.1667, 0.8333, 0.3895], ["Ga", 0.0, 0.0, 0.3895], ["Ga", 0.1667, 0.3333, 0.3895], ["Ga", 0.3333, 0.6667, 0.3895], ["Ga", 0.3333, 0.1667, 0.3895], ["Ga", 0.5, 0.5, 0.3895], ["Ga", 0.6667, 0.8333, 0.3895], ["Ga", 0.5, 0.0, 0.3895], ["Ga", 0.6667, 0.3333, 0.3895], ["Ga", 0.8333, 0.6667, 0.3895], ["Ga", 0.8333, 0.1667, 0.3895], ["N", 0.1667, 0.6667, 0.3754], ["N", 0.3333, 1.0, 0.3754], ["N", 0.1667, 0.1667, 0.3754], ["N", 0.3333, 0.5, 0.3754], ["N", 0.5, 0.8333, 0.3754], ["N", 0.5, 0.3333, 0.3754], ["N", 0.6667, 0.6667, 0.3754], ["N", 0.8333, 1.0, 0.3754], ["N", 0.6667, 0.1667, 0.3754], ["N", 0.8333, 0.5, 0.3754], ["N", 0.0, 0.8333, 0.3754], ["N", 1.0, 0.3333, 0.3754], ["H", 0.3333, 1.0, 0.3529], ["H", 0.1667, 0.1667, 0.3529], ["H", 0.3333, 0.5, 0.3529], ["H", 0.5, 0.8333, 0.3529], ["H", 0.6667, 0.6667, 0.3529], ["H", 0.6667, 0.1667, 0.3529], ["H", 0.8333, 0.5, 0.3529], ["H", 0.0, 0.8333, 0.3529], ["H", 1.0, 0.3333, 0.3529], ["Ga", 0.9976, 0.5025, 0.0002], ["Ga", 0.1654, 0.8342, 0.9989], ["Ga", 0.0011, 0.0003, 0.9987], ["Ga", 0.1605, 0.3362, 0.9962], ["Ga", 0.336, 0.6741, 0.0023], ["Ga", 0.3276, 0.1655, 0.9957], ["Ga", 0.5001, 0.4973, 0.0054], ["Ga", 0.6619, 0.8281, 0.0005], ["Ga", 0.5041, 0.0017, 0.0012], ["Ga", 0.6728, 0.3302, 0.9985], ["Ga", 0.8391, 0.6735, 0.0017], ["Ga", 0.8349, 0.1627, 0.9999], ["N", 0.165, 0.667, 0.0144], ["N", 0.3344, 0.0019, 0.0125], ["N", 0.1648, 0.1732, 0.0126], ["N", 0.3317, 0.4991, 0.0125], ["N", 0.5021, 0.8347, 0.0161], ["N", 0.5014, 0.3292, 0.0117], ["N", 0.665, 0.664, 0.0152], ["N", 0.8313, 0.9941, 0.0135], ["N", 0.6711, 0.1669, 0.0151], ["N", 0.8309, 0.5017, 0.0141], ["N", 0.0056, 0.8398, 0.0156], ["N", 0.9979, 0.335, 0.0135], ["Ga", 0.1656, 0.6672, 0.0572], ["Ga", 0.3329, 0.0001, 0.0561], ["Ga", 0.1663, 0.1678, 0.0558], ["Ga", 0.3311, 0.4989, 0.0572], ["Ga", 0.5009, 0.8343, 0.0581], ["Ga", 0.5001, 0.3303, 0.0566], ["Ga", 0.6676, 0.6676, 0.0581], ["Ga", 0.8337, 0.9993, 0.0567], ["Ga", 0.6677, 0.1666, 0.0574], ["Ga", 0.8328, 0.4999, 0.057], ["Ga", 0.0017, 0.8353, 0.0575], ["Ga", 0.9998, 0.3334, 0.0566], ["N", 0.0, 0.5, 0.0714], ["N", 0.1667, 0.8333, 0.0714], ["N", 0.0, 0.0, 0.0714], ["N", 0.1667, 0.3333, 0.0714], ["N", 0.3333, 0.6667, 0.0714], ["N", 0.3333, 0.1667, 0.0714], ["N", 0.5, 0.5, 0.0714], ["N", 0.6667, 0.8333, 0.0714], ["N", 0.5, 0.0, 0.0714], ["N", 0.6667, 0.3333, 0.0714], ["N", 0.8333, 0.6667, 0.0714], ["N", 0.8333, 0.1667, 0.0714], ["Ga", 0.0, 0.5, 0.1145], ["Ga", 0.1667, 0.8333, 0.1145], ["Ga", 0.0, 0.0, 0.1145], ["Ga", 0.1667, 0.3333, 0.1145], ["Ga", 0.3333, 0.6667, 0.1145], ["Ga", 0.3333, 0.1667, 0.1145], ["Ga", 0.5, 0.5, 0.1145], ["Ga", 0.6667, 0.8333, 0.1145], ["Ga", 0.5, 0.0, 0.1145], ["Ga", 0.6667, 0.3333, 0.1145], ["Ga", 0.8333, 0.6667, 0.1145], ["Ga", 0.8333, 0.1667, 0.1145], ["N", 0.1667, 0.6667, 0.1286], ["N", 0.3333, 1.0, 0.1286], ["N", 0.1667, 0.1667, 0.1286], ["N", 0.3333, 0.5, 0.1286], ["N", 0.5, 0.8333, 0.1286], ["N", 0.5, 0.3333, 0.1286], ["N", 0.6667, 0.6667, 0.1286], ["N", 0.8333, 1.0, 0.1286], ["N", 0.6667, 0.1667, 0.1286], ["N", 0.8333, 0.5, 0.1286], ["N", 0.0, 0.8333, 0.1286], ["N", 1.0, 0.3333, 0.1286], ["Ga", 0.1667, 0.6667, 0.1718], ["Ga", 0.3333, 1.0, 0.1718], ["Ga", 0.1667, 0.1667, 0.1718], ["Ga", 0.3333, 0.5, 0.1718], ["Ga", 0.5, 0.8333, 0.1718], ["Ga", 0.5, 0.3333, 0.1718], ["Ga", 0.6667, 0.6667, 0.1718], ["Ga", 0.8333, 1.0, 0.1718], ["Ga", 0.6667, 0.1667, 0.1718], ["Ga", 0.8333, 0.5, 0.1718], ["Ga", 0.0, 0.8333, 0.1718], ["Ga", 1.0, 0.3333, 0.1718], ["N", 0.0, 0.5, 0.1859], ["N", 0.1667, 0.8333, 0.1859], ["N", 0.0, 0.0, 0.1859], ["N", 0.1667, 0.3333, 0.1859], ["N", 0.3333, 0.6667, 0.1859], ["N", 0.3333, 0.1667, 0.1859], ["N", 0.5, 0.5, 0.1859], ["N", 0.6667, 0.8333, 0.1859], ["N", 0.5, 0.0, 0.1859], ["N", 0.6667, 0.3333, 0.1859], ["N", 0.8333, 0.6667, 0.1859], ["N", 0.8333, 0.1667, 0.1859], ["Ga", 0.0, 0.5, 0.229], ["Ga", 0.1667, 0.8333, 0.229], ["Ga", 0.0, 0.0, 0.229], ["Ga", 0.1667, 0.3333, 0.229], ["Ga", 0.3333, 0.6667, 0.229], ["Ga", 0.3333, 0.1667, 0.229], ["Ga", 0.5, 0.5, 0.229], ["Ga", 0.6667, 0.8333, 0.229], ["Ga", 0.5, 0.0, 0.229], ["Ga", 0.6667, 0.3333, 0.229], ["Ga", 0.8333, 0.6667, 0.229], ["Ga", 0.8333, 0.1667, 0.229], ["N", 0.1667, 0.6667, 0.2431], ["N", 0.3333, 1.0, 0.2431], ["N", 0.1667, 0.1667, 0.2431], ["N", 0.3333, 0.5, 0.2431], ["N", 0.5, 0.8333, 0.2431], ["N", 0.5, 0.3333, 0.2431], ["N", 0.6667, 0.6667, 0.2431], ["N", 0.8333, 1.0, 0.2431], ["N", 0.6667, 0.1667, 0.2431], ["N", 0.8333, 0.5, 0.2431], ["N", 0.0, 0.8333, 0.2431], ["N", 1.0, 0.3333, 0.2431], ["H", 0.3333, 1.0, 0.2656], ["H", 0.1667, 0.1667, 0.2656], ["H", 0.3333, 0.5, 0.2656], ["H", 0.5, 0.8333, 0.2656], ["H", 0.6667, 0.6667, 0.2656], ["H", 0.6667, 0.1667, 0.2656], ["H", 0.8333, 0.5, 0.2656], ["H", 0.0, 0.8333, 0.2656], ["H", 1.0, 0.3333, 0.2656], ["Be", 0.0191, 0.122, 0.7256], ["Al", 0.51, 0.8405, 0.9426], ["O", 0.9462, 0.1786, 0.7706], ["Al", 0.6096, 0.8218, 0.7935], ["O", 0.1057, 0.8212, 0.7455], ["O", 0.3907, 0.9606, 0.7866], ["O", 0.3042, 0.1669, 0.9569], ["O", 0.3187, 0.724, 0.7486], ["Be", 0.511, 0.2829, 0.8098], ["O", 0.2188, 0.9849, 0.8281], ["Be", 0.172, 0.0775, 0.9404], ["Al", 0.099, 0.2433, 0.8778], ["Be", 0.4753, 0.1743, 0.8966], ["O", 0.187, 0.6219, 0.9156], ["O", 0.6184, 0.2942, 0.6587], ["O", 0.872, 0.3113, 0.9194], ["O", 0.9567, 0.5459, 0.8311], ["O", 0.4287, 0.2591, 0.7101], ["O", 0.1213, 0.9777, 0.9134], ["O", 0.5934, 0.7769, 0.833], ["Al", 0.8697, 0.0201, 0.9301], ["Al", 0.965, 0.0293, 0.7797], ["Be", 0.3307, 0.0906, 0.7122], ["Al", 0.2752, 0.8531, 0.7584], ["O", 0.2765, 0.8017, 0.8426], ["O", 0.9668, 0.69, 0.9161], ["O", 0.6485, 0.5395, 0.9294], ["O", 0.547, 0.1553, 0.8215], ["Al", 0.174, 0.1855, 0.6779], ["Al", 0.4909, 0.969, 0.6996], ["O", 0.3472, 0.6405, 0.8686], ["Be", 0.0083, 0.4796, 0.7264], ["Al", 0.5865, 0.0009, 0.8888], ["O", 0.6884, 0.6213, 0.7123], ["Be", 0.6419, 0.6845, 0.846], ["O", 0.5803, 0.7488, 0.7556], ["Al", 0.6802, 0.1063, 0.8328], ["Be", 0.4598, 0.7494, 0.738], ["Be", 0.9376, 0.6735, 0.883], ["Be", 0.8513, 0.3998, 0.9435], ["O", 0.3733, 0.2588, 0.8272], ["O", 0.8614, 0.1513, 0.9592], ["Be", 0.8578, 0.7881, 0.8088], ["Be", 0.6779, 0.5145, 0.7809], ["O", 0.7447, 0.1395, 0.8702], ["O", 0.7645, 0.682, 0.8315], ["O", 0.4815, 0.2268, 0.7743], ["Al", 0.707, 0.6602, 0.6752], ["Be", 0.6425, 0.1671, 0.6685], ["Al", 0.2253, 0.5983, 0.7806], ["Be", 0.7418, 0.2676, 0.7312], ["Be", 0.0861, 0.9213, 0.6775], ["Al", 0.4144, 0.7539, 0.8375], ["O", 0.2829, 0.3583, 0.8797], ["O", 0.1379, 0.3827, 0.9562], ["O", 0.9492, 0.8434, 0.6975], ["O", 0.9003, 0.064, 0.7007], ["Al", 0.2462, 0.4329, 0.726], ["O", 0.3214, 0.6231, 0.661], ["O", 0.7062, 0.1921, 0.7611], ["Al", 0.2623, 0.5472, 0.9396], ["Al", 0.1499, 0.4825, 0.6712], ["O", 0.3958, 0.6977, 0.8007], ["O", 0.1693, 0.7264, 0.7917], ["O", 0.1279, 0.8149, 0.9593], ["O", 0.121, 0.1518, 0.7996], ["O", 0.0431, 0.7949, 0.8637], ["O", 0.3455, 0.7014, 0.9624], ["O", 0.0376, 0.5317, 0.7589], ["O", 0.8319, 0.6293, 0.6566], ["O", 0.6573, 0.0096, 0.7977], ["Al", 0.6861, 0.1436, 0.9395], ["O", 0.795, 0.1853, 0.6574], ["Al", 0.5511, 0.112, 0.7815], ["O", 0.5115, 0.3222, 0.8866], ["O", 0.5492, 0.5084, 0.66], ["O", 0.8146, 0.8852, 0.7937], ["O", 0.698, 0.9963, 0.9201], ["O", 0.0034, 0.1769, 0.9121], ["Al", 0.5229, 0.3296, 0.7436], ["O", 0.1403, 0.3243, 0.6581], ["O", 0.3785, 0.9895, 0.7241], ["O", 0.3326, 0.2396, 0.6555], ["Al", 0.4028, 0.5362, 0.8853], ["O", 0.9853, 0.7773, 0.802], ["O", 0.0068, 0.3296, 0.8658], ["O", 0.6838, 0.3714, 0.7269], ["O", 0.6217, 0.7822, 0.9604], ["O", 0.8938, 0.3188, 0.7176], ["O", 0.9426, 0.5801, 0.7091], ["Be", 0.9874, 0.2742, 0.9372], ["O", 0.4889, 0.8129, 0.7041], ["Al", 0.0083, 0.6732, 0.7719], ["O", 0.4177, 0.5614, 0.7144], ["O", 0.4434, 0.8437, 0.9073], ["Be", 0.2218, 0.1268, 0.8199], ["Al", 0.1129, 0.7752, 0.8268], ["Be", 0.0359, 0.8939, 0.7289], ["Al", 0.1555, 0.9741, 0.8739], ["Al", 0.9802, 0.3989, 0.8308], ["O", 0.0262, 0.5236, 0.6563], ["O", 0.5699, 0.5835, 0.8725], ["O", 0.8224, 0.598, 0.7646], ["O", 0.3418, 0.0837, 0.8782], ["O", 0.5009, 0.0166, 0.6609], ["O", 0.7401, 0.8252, 0.661], ["O", 0.5532, 0.9982, 0.9629], ["O", 0.7154, 0.3017, 0.9604], ["Be", 0.3141, 0.7157, 0.8933], ["Al", 0.3805, 0.9804, 0.8285], ["O", 0.6556, 0.1272, 0.7031], ["O", 0.5207, 0.9544, 0.8509], ["O", 0.0148, 0.0114, 0.9576], ["Be", 0.8051, 0.1707, 0.7831], ["O", 0.0194, 0.0082, 0.745], ["Be", 0.4101, 0.6654, 0.6913], ["Al", 0.9853, 0.8415, 0.9362], ["Be", 0.8892, 0.9364, 0.6818], ["O", 0.1191, 0.8124, 0.66], ["O", 0.4067, 0.5657, 0.9227], ["O", 0.8336, 0.8504, 0.9192], ["O", 0.6572, 0.4319, 0.8101], ["O", 0.2345, 0.4345, 0.7635], ["Al", 0.7088, 0.706, 0.9405], ["Al", 0.7911, 0.5529, 0.7273], ["Al", 0.7942, 0.5392, 0.8347], ["O", 0.1265, 0.4396, 0.8098], ["O", 0.847, 0.7333, 0.9646], ["Al", 0.8348, 0.1754, 0.695], ["O", 0.16, 0.255, 0.7132], ["Al", 0.3506, 0.2487, 0.8655], ["O", 0.0334, 0.0247, 0.6576], ["Al", 0.985, 0.647, 0.6743], ["Al", 0.1144, 0.3048, 0.7872], ["Be", 0.8711, 0.2603, 0.8857], ["O", 0.9806, 0.5183, 0.9597], ["Al", 0.4955, 0.3347, 0.6748], ["O", 0.1492, 0.4994, 0.7084], ["Al", 0.6389, 0.4938, 0.8932], ["Be", 0.5678, 0.6135, 0.7381], ["O", 0.5686, 0.129, 0.9107], ["O", 0.135, 0.1194, 0.8612], ["Al", 0.0837, 0.6671, 0.937], ["O", 0.7954, 0.5373, 0.8745], ["O", 0.5568, 0.4901, 0.7587], ["O", 0.1973, 0.0457, 0.6958], ["O", 0.8353, 0.2477, 0.8157]]}, "definitions": "The barrier for holes is the channel's valence edge less the insulator's, and that for electrons is the insulator's conduction edge less the channel's. By our own rule, the glass's valence edge passes over one filled level for every 20 anions, which in oxides usually puts it 0.2 to 0.7 eV under the highest, and with nitrogen can put it further. Its conduction edge passes over up to as many empty levels that are spread over fewer than ten atoms.", "run_times": ["r²SCAN and HSE06 on the channel's crystal (4 atoms): 11 s on 16 vCPUs (Intel Xeon).", "melt, quench and vibrations of the glass with PET-MAD, 6 runs (131 atoms): 3,506 to 3,653 s each on 4 vCPUs (AMD EPYC).", "r²SCAN relaxation of the glass in the DFT code, 6 runs (131 atoms): 141 to 347 s each on 16 vCPUs (AMD EPYC, Intel Xeon).", "levels of the glass in the DFT code, once with HSE06 and twice with dielectric-dependent PBE0, 6 runs (131 atoms): 194 to 247 s each on 16 vCPUs (AMD EPYC, Intel Xeon).", "melt and quench of the insulator on the channel with PET-MAD, 10 runs (315 atoms): 1,652 to 4,198 s each on 16 vCPUs (AMD EPYC).", "r²SCAN relaxation of the stack in the DFT code, 10 runs (405 atoms): 335 to 1,091 s each on 16 vCPUs (AMD EPYC, Intel Xeon)."]}